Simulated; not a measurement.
{"formula": "Na2BaSnO4", "space_group": "I-42m", "property": "relaxed structure and formation energy", "method": {"name": "r²SCAN", "program": "dft", "known_error": "On oxides and halides in our tests, it missed measured formation enthalpies by 0.07 eV per atom and volumes by 1% on average. Its competing phases and elements may have used any of our builds. Put on one zero, their energies agreed within 0.13 meV per atom in nine of ten, but about one magnetic run in fifty ended in another state."}, "notes": ["A learned potential took the relaxation's first steps, and DFT finished it. No distortion of lower symmetry was looked for, except any that an order of spins or orbitals brings, so the crystal may be unstable against one.", "The values with spin–orbit coupling rest on a further run, with no atom moved. All the others leave it out.", "The hull is built from a list of measured and predicted phases of these elements, in the same method. Most of those were relaxed by a learned potential and then loosely by DFT, which in a few left the potential's cell as it was.", "The formation energy is relative to bcc Na, bcc Ba, grey Sn and O₂ molecules.", "Our list of phases has no other structure of this formula, so none was compared.", "The gap in r²SCAN is typically 20 to 30% too narrow, by our tests."], "values": {"formation_energy_eV_per_atom": -2.068, "energy_above_hull_meV_per_atom": 65, "cohesive_energy_eV_per_atom": 4.42, "band_gap_eV": 3.22, "gap_is_direct": true, "least_direct_gap_eV": 3.22, "density_g_per_cm3": 4.75, "volume_Å3_per_atom": 16.0, "magnetic_order": "none", "formation_energy_with_spin_orbit_eV_per_atom": -2.066, "band_gap_with_spin_orbit_eV": 3.22, "least_direct_gap_with_spin_orbit_eV": 3.22, "dimensions_of_bonding": 3, "is_polar": false, "nearest_neighbours_Å": {"Sn–O": 1.97, "Na–O": 2.27, "Ba–O": 2.76}, "neighbours": {"Na": "4 O at 2.27 Å [NaO₄, with angles of 96 and 141°]", "Ba": "8 O (4 at 2.76 and 4 at 3.06 Å) [BaO₈ triangular dodecahedron]", "Sn": "4 O at 1.97 Å [SnO₄ tetrahedron, angles 107 to 114°]", "O": "1 Sn at 1.97 Å, 2 Na at 2.27 Å and 2 Ba at 2.76 and 3.06 Å"}, "shortest_distances_of_other_pairs_Å": {"Na–Ba": 3.48, "Na–Sn": 3.48, "Na–Na": 3.66, "Ba–Sn": 3.66}, "lowest_mixture_of_other_formulas": [{"formula": "Na2SnO3", "space_group": "C2/m", "share_of_atoms": 0.75, "formation_energy_eV_per_atom": -1.925, "structure_is_from": "the Materials Project"}, {"formula": "BaO", "space_group": "Fm-3m", "share_of_atoms": 0.25, "formation_energy_eV_per_atom": -2.759, "structure_is_from": "the Materials Project"}], "energy_above_that_mixture_meV_per_atom": 65}, "structure": {"cell": {"a": 5.915, "c": 7.315}, "sites": [["Na", "4d", 0, 0.5, 0.25], ["Ba", "2a", 0, 0, 0], ["Sn", "2b", 0, 0, 0.5], ["O", "8i", 0.1969, 0.1969, 0.3524]], "relaxed_in": "r²SCAN", "before_relaxation": {"source": "a calculated one from the Alexandria database", "space_group": "I-42m", "cell": {"a": 5.978, "c": 7.506}, "sites": [["Na", "4d", 0, 0.5, 0.25], ["Ba", "2a", 0, 0, 0], ["Sn", "2b", 0, 0, 0.5], ["O", "8i", 0.1979, 0.1979, 0.3552]]}}, "notes_on_the_results": {"notes": ["Through its 4 O, Na shares edges with 4 Ba, and corners with 4 Na (Na–O–Na 135°) and 4 Sn. Through its 8 O, Ba shares edges with 8 Na and 2 Sn, and corners with 8 Ba and 4 Sn. Through its 4 O, Sn shares edges with 2 Ba, and corners with 8 Na and 4 Ba.", "No moments survive from a start with parallel spins.", "The band gap is direct, at Γ."]}, "run_times": {"relaxation_and_ground_state": ["The learned potential PET-MAD, first guess at the structure, which DFT may not use (8 atoms): 11 s on 4 vCPUs (AMD EPYC).", "r²SCAN single point, 3 runs (8 atoms): from 4 s (75 k-points) to 21 s (7×7×7 k-mesh) on 4 vCPUs (Intel Xeon), summing to 43 s.", "r²SCAN relaxation (8 atoms, 4×4×4 k-mesh, 5 steps): 20 s on 4 vCPUs (Intel Xeon).", "r²SCAN single point with band energies, 2 runs (8 atoms, 4×4×4 k-mesh): 11 s (bands at 3 k-points) and 21 s (bands at 56 k-points) on 4 vCPUs (Intel Xeon).", "r²SCAN+SOC single point with band energies (8 atoms, 75 k-points, bands at 7 k-points): 8 s on 4 vCPUs (Intel Xeon).", "Together these used 7.6 vCPU-minutes."]}}